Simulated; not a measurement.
{"formula": "N", "space_group": "R-3c", "property": "relaxed structure and formation energy", "method": {"name": "r²SCAN+rVV10", "program": "dft", "known_error": "On crystals of molecules or chains in our tests, it missed measured formation enthalpies by 0.07 eV per atom and volumes by 3% on average. Its competing phases and elements may have used any of our builds. Put on one zero, their energies agreed within 0.13 meV per atom in nine of ten, but about one magnetic run in fifty ended in another state."}, "notes": ["A learned potential took the relaxation's first steps, and DFT finished it. No distortion of lower symmetry was looked for, except any that an order of spins or orbitals brings, so the crystal may be unstable against one.", "The hull is built from a list of measured and predicted phases of these elements, in the same method. Most of those were relaxed by a learned potential and then loosely by DFT, which in a few left the potential's cell as it was.", "A label such as N1 counts that element's sites, in the structure's order.", "In a crystal of molecules, the gap in r²SCAN+rVV10 was typically 35 to 45% narrower than by G₀W₀ in our tests."], "structure": {"cell": {"a": 9.321, "c": 12.86}, "sites": [["N", "12c", 0, 0, 0.0425], ["N", "36f", 0.0557, 0.2665, 0.2258]], "relaxed_in": "r²SCAN+rVV10", "before_relaxation": {"source": "a calculated one from the Materials Project", "space_group": "R-3c", "cell": {"a": 9.862, "c": 13.207}, "sites": [["N", "12c", 0, 0, 0.0419], ["N", "36f", 0.0531, 0.2684, 0.2261]]}}, "values": {"formation_energy_eV_per_atom": -0.046, "energy_above_hull_meV_per_atom": 0, "cohesive_energy_eV_per_atom": 4.84, "band_gap_eV": 7.93, "gap_is_direct": false, "least_direct_gap_eV": 7.99, "density_g_per_cm3": 1.15, "volume_Å3_per_atom": 20.16, "magnetic_order": "none", "dimensions_of_bonding": 0, "is_polar": false, "nearest_neighbours_Å": {"N–N": 1.09}, "neighbours": {"N1": "1 N at 1.09 Å", "N2": "1 N at 1.09 Å"}}, "measured": ["Measured on N (solid, P63/mmc): cohesive energy 4.94 eV per atom (at melting point).", "Measured on N (solid, P63/mmc): cohesive energy 4.94 eV per atom (at 298.15 K or the melting point, not 0 K).", "Measured on N (solid): cohesive energy 4.91 eV per atom (0 K).", "Measured on N2 (solid): density 1.0265 g/cm³.", "Measured on N2 (solid): density 1.03 g/cm³.", "Measured on N2 (solid): density 1.026 g/cm³ (solid nitrogen, cryogenic).", "Measured on N2 (Pa-3): optical gap 8.5 eV (film, 6 K, VUV absorption)."], "notes_on_the_results": {"notes": ["The strongest bonds, judged by their lengths, form separate N₂ groups, and the shortest contact between those is N–N at 3.27 Å.", "The formation energy is relative to N₂ molecules.", "Another structure of this formula, one from the Materials Project in space group P4_2/mnm, lies 1 meV per atom below the crystal, which counts as a tie, and has nearly the same volume.", "No moments survive from a start with parallel spins.", "The band gap is indirect, from Γ to the zone-boundary point k = (0, 0.5, 1). The least direct gap lies at a point near k = (0.2, 0.2, 0). Here k is in the reciprocal axes of the conventional cell."]}, "run_times": {"relaxation_and_ground_state": ["r²SCAN+rVV10 single point (16 atoms, 32 k-points, spin-polarised): 6 s on 4 vCPUs (Intel Xeon).", "r²SCAN+rVV10 relaxation, 2 runs (16 atoms): 8 s (112 k-points, 2 steps) and 10 s (32 k-points, 8 steps) on 4 vCPUs (Intel Xeon).", "r²SCAN+rVV10 single point with band energies, 2 runs (16 atoms, 32 k-points): 5 s (bands at 26 k-points) and 13 s (bands at 42 k-points) on 4 vCPUs.", "Together these used 2.8 vCPU-minutes."]}}